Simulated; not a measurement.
{"formula": "Mg2SbN3", "space_group": "Cmc2_1", "property": "point defect", "of": {"defect": "Mg vacancy"}, "method": {"name": "HSE06 supercell at one k-point, with the atoms held where r²SCAN left them after a search in PBEsol, and corrected for its size", "program": "VASP 6.6.1, with our DFT code for the band gap and the permittivities, and pydefect 0.10.1 for the correction", "known_error": "This sort of defect wasn't checked systematically, but donors' levels deeper than 0.1 eV were 0.3 eV from measured ones on average, and anion vacancies' 0.5 eV."}, "notes": ["Charges from +4 to −2 were calculated, in a supercell of 72 atoms whose images lie 10.3 Å apart. There, at one mean-value k-point, away from Γ, VASP relaxed 51 defect structures with PBEsol, and then, with r²SCAN, the best at each charge that the defect held. A relaxation stops, often at its first step in the second functional, once it is predicted to gain under 4 meV more in the first or 8 meV in the second, and that gain is counted. One that runs out of steps may have up to 50 meV left. The size correction (after Kumagai and Oba) uses a static permittivity of 8.1 to 10.4 by axis.", "Only the nearest neighbours are listed, so longer bonds may be left out.", "The remaining notes are on the crystal's structure and ground state.", "The gap in r²SCAN is typically 20 to 30% too narrow, by our tests."], "caution": "Some of these results are doubtful; see the notes after them.", "values": {"host_band_gap_eV": 2.7, "stable_charges": null, "transition_levels": [{"charges": "+3/+2", "above_valence_band_eV": null, "below_conduction_band_eV": null}, {"charges": "+2/0", "above_valence_band_eV": 0.74, "below_conduction_band_eV": 1.96}, {"charges": "0/-2", "above_valence_band_eV": 2.57, "below_conduction_band_eV": 0.13}]}, "structure": {"cell": {"a": 10.257, "b": 5.897, "c": 5.357}, "sites": [["Mg", "8b", 0.1703, 0.1622, 0], ["Sb", "4a", 0, 0.3244, 0.4942], ["N", "4a", 0, 0.347, 0.8752], ["N", "8b", 0.1606, 0.1745, 0.3893]], "relaxed_in": "r²SCAN", "starting_structure": "a calculated one from the Materials Project"}, "ground_state": {"method": "r²SCAN", "program": "our DFT code", "energy_above_hull_meV_per_atom": 0, "magnetic_order": "none"}, "notes_on_the_results": {"notes": ["VASP then ran HSE06 on eight of the defect's structures and on the perfect cell, with the atoms held. Those are the states that were stable in r²SCAN or might become so, and the hybrid hasn't tested any other charge. The valence-band top is the perfect cell's highest level, moved by r²SCAN's step from its k-point to the true top, and the gap of 2.7 eV is HSE06's by our DFT code. These values leave out spin–orbit coupling, which hardly changes the ground state's gap.", "A hybrid can put a charge's structures and spins in another order than r²SCAN does, and tends to favour bonds between anions. So any other one that r²SCAN had relaxed was to be repeated too, if by r²SCAN's differences of energy it would come within 0.2 eV of being stable in HSE06, or within 0.8 eV where it has more such bonds than r²SCAN's choice. That added three runs, at a charge of +3, +2 and 0. For the charge of +3, a state with one more such bond lies 0.22 eV below the first one that HSE06 ran, and takes its place. r²SCAN had put it about as low as its own choice.", "The level (+2/0) lies 0.74 eV above the valence-band top and 1.96 eV below the conduction-band bottom. It takes more than one electron at once (negative U), and there the charge +1 lies 0.42 eV higher. (0/−2) lies 2.57 eV above the valence-band top and 0.13 eV below the conduction-band bottom. It takes more than one electron at once (negative U), and there the charge −1 lies 0.70 eV higher.", "Counting from the valence-band top, the study from r²SCAN's energies, in the same gap, has (+2/0) at 0.78 eV; (0/−2) at 2.46 eV.", "At a charge of −2, its 4 nearest N (at first 2.07 to 2.16 Å away) move by 0.2 to 0.4 Å outwards. At a charge of 0, one N atom nearby moves 1.5 Å, and then has 1 N at 1.12 Å, while one other N atom moves 1.2 Å. At a charge of +2, one N atom nearby moves 3.1 Å, into the empty site, and then has 2 N at 1.33 Å. At a charge of +3, with one unpaired electron and 78% of the atoms' spin on one Sb and three N, one N atom nearby moves 2.4 Å, into the empty site, and then has 2 N at 1.29 to 1.45 Å, while one other N atom moves 2.1 Å towards the site, and 4 atoms have between them formed 3 N–N bonds of 1.29 to 1.45 Å.", "At a charge of +3, HSE06 leaves a force of 1.9 eV/Å, net of any in the perfect cell, on an atom, so that state might gain up to some tenths of an eV by relaxing.", "At a charge of 0 or above, the vacancy's holes can bond the anions around it in many ways. So further starting structures brought those anions together, or moved one towards the empty site. The most promising new structures, if any, were also relaxed in r²SCAN, and count where it finds them clearly lower. A still lower one isn't ruled out. That near the conduction-band bottom, and at so high a charge, (0/−2) may not lie in the gap at all, given the error of the correction for the cell's size.", "The study in r²SCAN has these doubts, which the hybrid hasn't tested. With the Fermi level at the valence-band top, Sb on Mg's site and a distant vacancy of Sb together may cost less, so there this vacancy may turn into such a pair.", "HSE06 often makes so wide a gap too narrow, by a few tenths of an eV or, in the widest, by over 2 eV, so levels may lie further from one edge or both than is given, and one just inside the true gap may be missed.", "Separate calculations, on this crystal or similar ones, suggest that, at a charge of +4 or +3, the vacancy may have a lower structure than this search found. So the values that this is estimated to change most aren't given, and others may be off by some tenths of an eV. The other values and notes are for the structures that were found, which may persist behind a barrier that wasn't calculated.", "The remaining notes are on the crystal's structure and ground state.", "An estimate puts this formula's other structure higher. It rests on a stored DFT result in our DFT code's r²SCAN+rVV10, shifted by a fit to the scale of our DFT code's r²SCAN. Only the shift depends on a structure that a learned potential relaxed."]}, "run_times": {"this_property": ["Our DFT code, r²SCAN single point (12 atoms, 72 k-points): 8 s on 4 vCPUs (AMD EPYC).", "Our DFT code, HSE06 single point with band energies (12 atoms, 64 k-points, bands at 2 k-points): 38 s on 16 vCPUs (AMD EPYC).", "Our DFT code, r²SCAN single point with band energies (12 atoms, 150 k-points, bands at 4 k-points): 11 s on 4 vCPUs (AMD EPYC).", "Our DFT code, r²SCAN DFPT Γ-point phonons, permittivity and Born charges with their ground state (12 atoms, 96 k-points, further k-points of its own for the field's response): 3.0 min on 4 vCPUs (Intel Xeon Platinum 8488C).", "pydefect, finite-size charge corrections, 66 runs: 1 to 4 s each on 4 vCPUs, summing to 2.8 min.", "Its runs, timed or not, include those on the perfect crystal, and the semilocal search for the defect's structures."]}}